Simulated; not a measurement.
{"formula": "NpO2F2", "space_group": "R-3m", "property": "effective masses", "method": {"name": "r²SCAN+rVV10 without spin–orbit coupling or phonons, as the bare bands' conductivity masses, averaged over each edge's carriers at 300 K", "program": "The DFT code and BoltzTraP2 26.3.1"}, "notes": ["A carrier's mass is the harmonic mean over directions.", "The distance to the next band is the least at one k-point, among the states within 0.1 eV of the edge.", "The masses are averaged over magnetic domains.", "The moments are held in their order, which a real crystal may have lost at 300 K. Another order, even of nearly the same energy, can halve or double a heavy mass.", "Values are capped at 50 mₑ. A heavier mass is only rough, and the interpolation's noise can make it far too light.", "The magnetic cell is 4 times as large as the crystal's primitive cell. That folds the bands, so the next band can be the same one, brought from another wavevector.", "In reality an actinide's 5f bands are much changed by spin–orbit coupling and by correlation, which are left out, so the figures for any edge that is made of them are only a rough guide.", "The remaining notes are on the crystal's structure and ground state.", "A partly filled 5f shell has several states in r²SCAN, and a calculation can end in one that is up to 0.1 eV per atom above the lowest, with another gap and another ranking of the magnetic orders.", "The ground state's moments on neptunium are the spins alone, without the orbital moments that spin–orbit coupling brings. The real moments on neptunium, and their order, may be quite different, or they may vanish.", "r²SCAN puts the filled 5f levels of neptunium too high and the empty ones too low, so the real gap may be much wider than r²SCAN's, as it was by 1.5 to 2 eV in our tests of three dioxides.", "The ground state's two gaps alone don't show whether spin–orbit coupling has inverted the bands.", "With spin–orbit coupling a gap in r²SCAN+rVV10 is usually too narrow, unless the bands are inverted, so it needn't be nearer the real one than the gap without.", "r²SCAN+rVV10 can choose the wrong magnetic order, or give one to a crystal that really has none."], "caution": "Some of these results are doubtful; see the notes after them.", "structure": {"cell": {"a": 4.176, "c": 15.014}, "sites": [["Np", "3a", 0, 0, 0], ["O", "6c", 0, 0, 0.1151], ["F", "6c", 0, 0, 0.335]], "relaxed_in": "r²SCAN+rVV10", "starting_structure": "a calculated one from the Materials Project"}, "values": {"electron_mass_mₑ": "over 50", "electron_masses_by_direction_mₑ": {"in the ab plane": "over 50", "along c": "over 50"}, "electron_density_of_states_mass_mₑ": 45, "effective_density_of_conduction_states_at_300_K_per_cm3": 7.5e+21, "distance_to_the_next_conduction_band_of_its_spin_eV": 0.0, "hole_mass_mₑ": "over 50", "hole_masses_by_direction_mₑ": {"in the ab plane": 49, "along c": "over 50"}, "hole_density_of_states_mass_mₑ": 23, "effective_density_of_valence_states_at_300_K_per_cm3": 2.7e+21, "distance_to_the_next_valence_band_of_its_spin_eV": 0.0}, "ground_state": {"method": "r²SCAN+rVV10", "program": "dft", "energy_above_hull_meV_per_atom": 11, "magnetic_order": "antiferromagnetic", "kind_of_order_is_decided_in_this_method": false}, "notes_on_the_results": {"notes": ["Spin–orbit coupling, which is left out, takes much of r²SCAN+rVV10's gap, so the real masses may be far from these, and even several times lighter.", "Electrons: 110 mₑ in the ab plane and 9400 along c, with a harmonic mean of 170. Their density-of-states mass, with all bands and valleys, is 44.8 mₑ. At the edge's own wavevector, the next band of its spin lies 0.02 eV higher. Among the states within 0.1 eV of the edge, that vertical distance falls to zero.", "Holes: 48.7 mₑ in the ab plane and 72000 along c, with a harmonic mean of 73. Their density-of-states mass, with all bands and valleys, is 22.8 mₑ. At the edge's own wavevector, the next band of its spin lies 0.13 eV lower. Among the states within 0.1 eV of the edge, that vertical distance falls to zero.", "The gap of these bands, 0.89 eV, is well under HSE06's, 3.60, so their edges may be other states than the real ones, or have other shapes.", "The remaining notes are on the crystal's structure and ground state.", "The crystal lies 11 meV per atom above another structure of this formula, one from the Materials Project in space group R-3m too, with much the same sites.", "The magnetic order is undecided, since the lowest states are too close to rank with confidence.", "The pattern of the opposed spins is in doubt, since the order that was lowest in rougher runs seems to lack a change of structure by which the ground state gained.", "In its magnetic order, a distortion strains the crystal by up to 0.8%, which is averaged out in the structure that is given."], "on_the_method": {"known_error": "We have no test on magnets or on bands as narrow as its electrons' and holes', whose masses depend strongly on the functional, and whose real carriers often hop as small polarons."}}, "run_times": {"this_property": ["r²SCAN+rVV10 single point with band energies, 5 runs (20 atoms, 400 k-points, spin-polarised): from 67 s (bands at 1 k-point) to 2.0 min (bands at 320 k-points) on 16 vCPUs (AMD EPYC), summing to 7.7 min.", "BoltzTraP2, band interpolation and Boltzmann transport (20 atoms, 12 bands, 56 irreducible k-points): 7 s on 4 vCPUs (AMD EPYC).", "Together these used 2.1 vCPU-hours."]}}